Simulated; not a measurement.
{"formula": "Rb4NpPu3S8", "space_group": "R-3m", "property": "refractive index and optical absorption", "method": {"name": "r²SCAN+rVV10 by independent particles, moved to HSE06's gap, without excitons, local fields, phonons or spin–orbit coupling", "program": "dft", "known_error": "In our test on PbTe, whose gap spin–orbit coupling nearly closes, this method falsely made it a solar cell of 28% efficiency."}, "notes": ["Spin–orbit coupling, which is left out, splits a partly filled f shell, and may change the gap and this spectrum markedly.", "The onsets share the error of HSE06's gap. We have no test on such magnets, and in our tests on four magnetic dioxides of actinides HSE06 missed the measured gap by 0.3 eV on average.", "Coordinates of k are in the reciprocal axes of the conventional cell.", "The remaining notes are on the crystal's structure and ground state.", "A partly filled 5f shell has several states in r²SCAN, and a calculation can end in one that is up to 0.1 eV per atom above the lowest, with another gap and another ranking of the magnetic orders.", "The ground state's moments on neptunium and plutonium are the spins alone, without the orbital moments that spin–orbit coupling brings. The real moments on neptunium and plutonium, and their order, may be quite different, or they may vanish.", "r²SCAN puts the filled 5f levels of neptunium and plutonium too high and the empty ones too low, so the real gap may be much wider than r²SCAN's.", "With spin–orbit coupling a gap in r²SCAN+rVV10 is usually too narrow, so it needn't be nearer the real one than the gap without.", "r²SCAN+rVV10 can choose the wrong magnetic order, or give one to a crystal that really has none."], "caution": "Some of these results are doubtful; see the notes after them.", "structure": {"cell": {"a": 8.333, "c": 22.705}, "sites": [["Rb", "3a", 0, 0, 0], ["Rb", "9e", 0.5, 0, 0], ["Np", "3b", 0, 0, 0.5], ["Pu", "9d", 0.5, 0, 0.5], ["S", "6c", 0, 0, 0.2314], ["S", "18h", 0.1664, 0.8336, 0.5653]], "relaxed_in": "r²SCAN+rVV10", "starting_structure": "a calculated one from the Alexandria database"}, "values": {"refractive_index_at_long_wavelengths": 2.34, "electronic_permittivity": 5.47, "refractive_index_at_589_nm": 2.31, "refractive_index_at_589_nm_by_polarisation": {"across c": 2.39, "along c": 2.22}, "birefringence_at_long_wavelengths": 0.333, "birefringence_at_589_nm": 0.176, "abbe_number": null, "onset_of_direct_absorption_at_1_per_μm_eV": 1.73, "onset_above_band_gap_eV": 0.0, "onset_of_direct_absorption_at_10_per_μm_eV": 1.95, "direct_absorption_at_589_nm_per_μm": 15, "efficiency_of_an_ideal_solar_cell_0.5_μm_thick_by_direct_absorption_percent": 28.5}, "ground_state": {"method": "r²SCAN+rVV10", "program": "dft", "energy_above_hull_meV_per_atom": 0, "magnetic_order": "ferromagnetic"}, "notes_on_the_results": {"notes": ["Spin–orbit coupling takes much of r²SCAN+rVV10's gap, so this spectrum, which lacks it, may be far from the real one.", "Every transition is moved up by 1.02 eV, which makes the least direct gap 1.73 eV, as in HSE06. That is also its band gap. The calculated cell is nearly 4 copies of a smaller one, whose bands it folds together, so the least direct gap here may be an indirect gap of that smaller cell.", "The transition across r²SCAN+rVV10's least direct gap, at a point near k = (0, 0, 0.8) in this cell's folded zone, is weak: its Kane energy 2|p|²/m is 0.04 eV, as a mean over polarisations (0.06 across c and 0.00 along c). That is summed over the 3 transitions within about 0.03 eV of the lowest. The first transition at that point whose mean Kane energy is 1 eV or more lies 0.51 eV higher.", "Some polarisation reaches 1 per μm at 1.73 eV, and at 1.86 eV all of them do, a spread of 0.13 eV. By axis, it is first reached at 1.73 eV across c and 1.86 eV along c.", "Up to 9 eV, the mean ε₂, smoothed by 0.1 eV, has peaks of 3.1 at 2.0 eV, 2.9 at 2.5 eV, 1.8 at 3.7 eV and 5.1 at 6.3 eV.", "Light of 589 nm lies above the direct gap, so the index there is the real part of a complex one, which we haven't tested and which can change fast with the wavelength. The mean index doesn't rise from 656 nm to 486, where it is 2.82 and 2.15, so it has no Abbe number.", "Sunlight (AM1.5G) offers 21.7 mA/cm² above the band gap of 1.73 eV, of which a film 500 nm thick on a mirror, with no reflection at its front, absorbs 21.7. With only the radiative loss of a perfect absorber with that gap, a film's efficiency would be 28.5%. That is as uncertain as the absorption near the edge.", "The shift exceeds the gap that it corrects, so the strength of the absorption near the edge is uncertain. Where that absorption is strong, the index is uncertain too, even at long wavelengths. In a magnet one shift for all transitions is crude, and those within an ion's own shell, which colour many such crystals, are missing. With Np and Pu, spin–orbit coupling could lower the edge by anything from almost nothing to about 1.2 eV, and no value from this spectrum is corrected for that. If p, d or f levels of Np and Pu form a band edge, spin–orbit coupling mixes them, which can brighten a weak or forbidden transition, though not one that parity forbids, and can shrink the spread between polarisations. r²SCAN+rVV10 misplaces the f levels of Np and Pu, so the transitions from or to them are unreliable."]}, "run_times": {"this_property": ["HSE06 single point with band energies, 2 runs (16 atoms, 16 k-points, bands at 4 k-points, spin-polarised): 7.8 to 41 min each on 16 vCPUs (Intel Xeon).", "PBEsol+U single point, 2 runs (16 atoms, 9 k-points, spin-polarised): 49 to 62 s each on 4 vCPUs (Intel Xeon).", "PBEsol+U search for the lowest filling of the orbitals (16 atoms, 9 k-points, spin-polarised, light settings): 18 min on 4 vCPUs (Intel Xeon).", "r²SCAN+rVV10 single point with independent-particle optics, 2 runs (16 atoms, 256 k-points, spin-polarised): 3.1 min (1 k-point for the optics, 74 empty bands) and 30 min (129 empty bands, k·p interpolation between the k-points) on 16 vCPUs (Intel Xeon).", "Together these used 23 vCPU-hours."]}}